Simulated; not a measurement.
{"formula": "WMoS4", "space_group": "P-3m1", "property": "dielectric response", "method": {"name": "r²SCAN perturbation theory for the field, and r²SCAN+rVV10 finite displacements for the vibrations, at 0 K", "program": "dft"}, "notes": ["In our tests on crystals that have gaps under 1.5 eV and no Pb or Bi, the electronic permittivity was up to 40% off.", "The indices and the reflectance, at normal incidence, hold well below the gap and above the vibrations, and the polarisability is by Clausius and Mossotti's relation. A single permittivity is a mean over directions, and the single index and the reflectance follow from the mean electronic permittivity. The principal indices are listed lowest first, and the birefringence is their spread.", "Tensors have x along a and y in the plane of a and b, and a Born tensor is that of the atom at its site's listed position, with a row for each direction of the field. An element's sites are numbered in the structure's order.", "The listed frequencies are harmonic, at Γ and transverse, with each degenerate set given once. Stability away from Γ wasn't calculated.", "The values leave out spin–orbit coupling."], "caution": "Some of these results are doubtful; see the notes after them.", "values": {"static_permittivity": 11.2, "electronic_permittivity": 11.2, "ionic_permittivity": 0.06, "refractive_index": 3.34, "principal_refractive_indices": [2.367, 3.737, 3.737], "birefringence": 1.371, "reflectance_below_the_gap": 0.291, "electronic_polarisability_Å3_per_formula_unit": 20.0, "static_permittivity_tensor": [[14.0, 0, 0], [0, 14.0, 0], [0, 0, 5.62]], "electronic_permittivity_tensor": [[14.0, 0, 0], [0, 14.0, 0], [0, 0, 5.6]], "born_charges_e": [{"site": "W", "mean": -0.39, "tensor": [[-0.41, 0, 0], [0, -0.41, 0], [0, 0, -0.34]]}, {"site": "Mo", "mean": -0.74, "tensor": [[-0.87, 0, 0], [0, -0.87, 0], [0, 0, -0.47]]}, {"site": "S1", "mean": 0.37, "tensor": [[0.44, 0, 0], [0, 0.44, 0], [0, 0, 0.25]]}, {"site": "S2", "mean": 0.37, "tensor": [[0.44, 0, 0], [0, 0.44, 0], [0, 0, 0.24]]}, {"site": "S3", "mean": 0.19, "tensor": [[0.21, 0, 0], [0, 0.21, 0], [0, 0, 0.16]]}, {"site": "S4", "mean": 0.19, "tensor": [[0.21, 0, 0], [0, 0.21, 0], [0, 0, 0.17]]}], "infrared_active_frequencies_cm-1": [35, 285, 296, 356, 384, 411, 422, 439, 471], "permittivity_that_each_adds": [0.0, 0.0, 0.0, 0.01, 0.04, 0.0, 0.0, 0.0, 0.0], "other_optical_frequencies_cm-1": [19, 20, 29, 33, 50, 286, 297, 356, 384, 414, 425, 441, 473], "highest_polar_longitudinal_frequency_cm-1": 472}, "structure": {"cell": {"a": 3.172, "c": 24.925}, "sites": [["W", "2d", "1/3", "2/3", 0.1253], ["Mo", "2d", "1/3", "2/3", 0.6247], ["S", "2d", "1/3", "2/3", 0.3128], ["S", "2d", "1/3", "2/3", 0.4377], ["S", "2d", "1/3", "2/3", 0.8121], ["S", "2d", "1/3", "2/3", 0.9374]], "relaxed_in": "r²SCAN+rVV10", "starting_structure": "a calculated one from the Alexandria database"}, "ground_state": {"method": "r²SCAN+rVV10", "program": "dft", "energy_above_hull_meV_per_atom": 0, "magnetic_order": "none"}, "notes_on_the_results": {"notes": ["Of the 0.06 that the ions add to the mean permittivity, 0.04 comes from the vibration at 384 cm⁻¹ (kinetic energy 60% S and 40% Mo) and 0.01 from that at 356 cm⁻¹ (74% S and 26% W). The polar vibrations' mean frequency, weighted by what each adds and taken over inverse squares, is 385 cm⁻¹. That leaves out those under 356 cm⁻¹, which together add under 0.01.", "The lowest optical vibration's kinetic energy is 57% W, 29% S and 14% Mo, and the highest one's 61% S and 39% Mo.", "The lowest frequency is too near zero to tell whether the crystal would distort, since for such a vibration a real one under 20 cm⁻¹ can't be told from an imaginary one.", "The structure's symmetry forbids piezoelectricity.", "The remaining notes are on the crystal's structure and ground state.", "The crystal's relaxation moved far from the starting structure.", "At its size, the gap in r²SCAN+rVV10 is typically 20 to 40% too narrow, by our tests, and can be under half the real one."], "on_the_method": {"known_error": "In our tests against measurements, in r²SCAN, electronic permittivities over 5, in transition metals' compounds, were typically 16% too high (12 crystals), and static ones under 20 in those compounds were 13% off (10, mostly measured at room temperature)."}}, "run_times": {"this_property": ["r²SCAN+rVV10 finite-difference Γ-point phonons with their ground state (12 atoms, 144 k-points): 57 s on 16 vCPUs (AMD EPYC).", "r²SCAN DFPT permittivity and Born charges with their ground state (12 atoms, 144 k-points, further k-points of its own for the field's response): 18 s on 16 vCPUs (AMD EPYC).", "Together these used 20 vCPU-minutes."]}}